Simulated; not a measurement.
{"formula": "Pb5S2I6", "space_group": "C2/m", "property": "an insulator's gap by self-consistent GW, with excitons in the screening", "method": {"name": "QSGW with the vertex, starting from the crystal as relaxed in r²SCAN+rVV10", "program": "Our DFT code; VASP 6.6.1", "in_general": "Quasiparticle self-consistent GW, with a vertex that adds the attraction between electrons and holes to its screening, and so removes most of plain QSGW's excess. A like method missed measured gaps by 0.3 eV on average over 101 crystals (Großmann and colleagues, 2025). Spin–orbit coupling and phonons, which both narrow gaps, are left out. Our DFT code calculates the first step and VASP the further cycles. Our own scripts extrapolate the first step in plane waves and k-points, add the cycles' change, corrected for their coarse mesh, and interpolate onto denser bands."}, "structure": {"cell": {"a": 14.4, "b": 4.451, "c": 14.642, "beta": 98.04}, "sites": [["Pb", "2a", 0, 0, 0], ["Pb", "4i", 0.127, 0, 0.4637], ["Pb", "4i", 0.216, 0, 0.7606], ["S", "4i", 0.281, 0, 0.5951], ["I", "4i", 0.1193, 0, 0.2036], ["I", "4i", 0.3633, 0, 0.0645], ["I", "4i", 0.4268, 0, 0.3557]], "relaxed_in": "r²SCAN+rVV10", "starting_structure": "a measured one from the Crystallography Open Database"}, "values": {"band_gap_by_QSGW_with_the_vertex_in_eV": null, "least_direct_gap_by_QSGW_with_the_vertex_in_eV": null}, "notes_on_the_results": {"notes": ["QSGW with the vertex: no result. With the vertex the cycles or their screening don't settle, or the gap closes, on 3 k-points. It counts as no value, but in a run on 3 k-points, with no correction, the gap in successive cycles was 3.67, 3.57, 3.35, 3.34, 3.10, 3.04 eV.", "Plain QSGW, by VASP on top of our DFT code's G₀W₀ and without spin–orbit coupling or phonons, does give a gap. Between the two edge states HSE06 gives a gap of 2.46 eV, one step of GW from it gives 2.90 and QSGW gives 3.26. The last figure's numerical error is about ±0.25 eV. Spin–orbit coupling on I and Pb can narrow the gap by tenths of an eV or more where their p or d states form a band edge, above all a degenerate one."]}, "run_times": {"this_calculation": ["Our DFT code, G₀W₀@HSE06 quasiparticle energies with their ground state (13 atoms, 5 k-points, 1,147 bands, 100 eV screening cutoff): 33 s on 16 vCPUs (Intel Xeon).", "Our DFT code, G₀W₀@HSE06 quasiparticle energies with their ground state (13 atoms, 15 k-points, 1,147 bands, 100 eV screening cutoff): 68 s on 60 vCPUs (AMD EPYC).", "Our DFT code, G₀W₀@r²SCAN quasiparticle energies with their ground state, 2 runs (13 atoms, 3 k-points): 22 s (1,147 bands, 100 eV screening cutoff) and 39 s (1,247 bands, 105 eV screening cutoff) on 4 vCPUs (Intel Xeon).", "Our DFT code, G₀W₀@r²SCAN quasiparticle energies with their ground state (13 atoms, 3 k-points, 2,348 bands, 165 eV screening cutoff): 99 s on 16 vCPUs (Intel Xeon).", "Our DFT code, G₀W₀@r²SCAN quasiparticle energies with their ground state (13 atoms, 3 k-points, 4,535 bands, 260 eV screening cutoff): 1.9 min on 60 vCPUs (AMD EPYC).", "Our DFT code, r²SCAN+rVV10 single point with band energies (13 atoms, 24 k-points, bands at 4 k-points): 9 s on 4 vCPUs (Intel Xeon)."]}}